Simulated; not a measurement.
{"formula": "VSb2O5", "space_group": "C2/c", "property": "electric field gradients and quadrupole couplings", "method": {"name": "r²SCAN+U (U = 1 eV on V)", "program": "dft", "known_error": "In our tests on 74 crystals, none a known magnet or with a U, 83 quadrupole couplings lay typically 10% from the measured ones, but small ones can be far off, and in four salts with nearly degenerate d orbitals Fe's Mössbauer splittings were mostly 1.6 to 3 times too large."}, "notes": ["The gradients are for atoms at rest. Vzz is the tensor's principal value of largest size. A coupling is the size of eQVzz/h, for the isotope's tabulated quadrupole moment Q (Stone, IAEA, INDC(NDS)-0833, 2021). A site's number counts its element's sites in the structure's order.", "Spin–orbit coupling is left out, which can move the gradients at and beside Sb. In our tests it moved some heavy elements' by next to nothing, and Bi's in Bi₂Se₃ by over half.", "The gradients are those of the magnetic state, whose order, uneven filling of the orbitals or slight distortion can give a site a gradient or an asymmetry that the structure's symmetry forbids. Where it makes a site's atoms differ, the largest is given. An NQR line leaves out the hyperfine field of that order, which would split it.", "The remaining notes are on the crystal's structure and ground state.", "r²SCAN+U can choose the wrong magnetic order, or give one to a crystal that really has none.", "A U can give moments to a compound with one d electron that really has none, as it does the metal SrVO₃, and VO₂, whose ions really pair."], "caution": "Some of these results are doubtful; see the notes after them.", "structure": {"cell": {"a": 18.068, "b": 4.887, "c": 5.511, "beta": 95.34}, "sites": [["V", "4e", 0, 0.1297, 0.25], ["Sb", "8f", 0.161, 0.2182, 0.6516], ["O", "4e", 0, 0.4563, 0.25], ["O", "8f", 0.0708, 0.0006, 0.0239], ["O", "8f", 0.2055, 0.09, 0.3528]], "relaxed_in": "r²SCAN+U (U = 1 eV on V)", "starting_structure": "a measured one from the Crystallography Open Database"}, "values": {"sites": {"V": {"Vzz_1e21_V_per_m2": 6.78, "asymmetry": 0.22, "isotope": "51V", "quadrupole_coupling_size_MHz": 8.52, "highest_NQR_line_MHz": 1.82}, "Sb": {"Vzz_1e21_V_per_m2": -37.2, "asymmetry": 0.25, "Vzz_axis": "at 52° to its shortest bond (to O)", "isotope": "121Sb", "quadrupole_coupling_size_MHz": 489, "highest_NQR_line_MHz": 145}, "O1": {"Vzz_1e21_V_per_m2": 1.69, "asymmetry": 0.02, "isotope": "17O", "quadrupole_coupling_size_MHz": 1.05, "highest_NQR_line_MHz": 0.314}, "O2": {"Vzz_1e21_V_per_m2": 5.23, "asymmetry": 0.75, "isotope": "17O", "quadrupole_coupling_size_MHz": 3.23, "highest_NQR_line_MHz": 0.892}, "O3": {"Vzz_1e21_V_per_m2": 8.8, "asymmetry": 0.83, "isotope": "17O", "quadrupole_coupling_size_MHz": 5.45, "highest_NQR_line_MHz": 1.48}}}, "ground_state": {"method": "r²SCAN+U", "program": "dft", "energy_above_hull_meV_per_atom": 15, "magnetic_order": "antiferromagnetic"}, "notes_on_the_results": {"notes": ["By Löwdin's projections, Sb's p orbital along the axis of Vzz holds 0.85 electrons, and the two across it 0.51 each on average. These counts move charge from anions to cations, so they compare only between sites with like neighbours, and to about 0.03 electron. In our tests such counts followed large changes of a gradient, but not always those of about 10%.", "Where the asymmetry is near 1, Vzz's sign and axis say little.", "The remaining notes are on the crystal's structure and ground state.", "The electrons with a U may settle in several states, and this is the lowest that a search found in this cell."]}, "run_times": {"this_property": ["r²SCAN+U single point with electric field gradients (32 atoms, 80 k-points, spin-polarised): 46 s on 16 vCPUs (AMD EPYC).", "r²SCAN+U single point (32 atoms, 80 k-points, spin-polarised): 57 s on 16 vCPUs (AMD EPYC).", "Together these used 27 vCPU-minutes."]}}